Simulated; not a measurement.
{"material": "amorphous SiO₂/largely crystalline HfO₂ with an oxide layer of 75% Be and 25% Ca", "family": "dipole layers between amorphous silica and largely crystalline hafnia", "design": {"dopant": "Be", "codopant": "Ca", "share": 25}, "added_cations_1e14_per_cm2": {"Be": 5.44, "Ca": 1.81}, "method": "Learned potentials made this structure. NEP89 quenched the two films, and PET-MAD relaxed them, and then, with every mass set to 25 u, melted the middle of the stack at 5000 K, held it at 3200 K for 4.5 ps, cooled it to 1400 K in 9 ps and then to 100 K, and relaxed it. r²SCAN at 500 eV (PAW, Γ point, dipole correction) then relaxed it for up to 12 steps, towards 0.12 eV/Å. Atoms tagged 0 stayed where the potentials put them, and those tagged 2 moved as one body. The undoped stacks' and crystalline oxides' values were calculated beforehand in the DFT code, with the same PAW files. A threshold shift is the vacuum step of a blank, which is the same stack with a layer of HfO₂, less this stack's.", "check_against_measurements": "This method missed its check: for six elements, differences between mean shifts were 0.32 V off, where 0.25 was allowed and predicting no change gives 0.44. That supports a large change's direction, and not its size. The other quantities are unchecked. No measured shift was compared for Be. No measured shift was compared for Ca.", "limits": "There is no silicon channel, gate metal or fixed charge, and the layer was put at the interface by hand. The potentials have no explicit long-range electrostatics. PET-MAD's energies favour large dipoles more than r²SCAN's do, so it probably exaggerates differences between layers. The slab's free faces can set its gap. The melt's height is fixed by an assumed volume for each oxide, which the added thickness mostly repeats.", "note": "This is one small glass. Its step scatters from glass to glass by 0.6 to 1.2 V, depending on the layer, so only the mean of many is a prediction. A state's shares are as the DFT code divides it among the atoms, and another division would give other shares.", "zero_of_the_shifts": "The blank only adds HfO₂ to HfO₂, which should shift nothing, yet its vacuum step lies 0.26 ± 0.05 V from that of the stack with no layer, for an unknown cause. So the zero of these shifts is unsure by about that much, and those from the blank were mostly more negative than the measured ones. This layer's mean shift is negative from the blank and positive from the stack with no layer, so the calculation doesn't show which way it moves a threshold.", "threshold_shift_of_all_cells_V": {"mean": -0.222, "standard_error": 0.069, "cells": 128, "mean_from_the_stack_with_no_layer": 0.042}, "r2SCAN": {"vacuum_step_hafnia_less_silica_eV": -2.469, "slab_gap_eV": 2.968, "highest_filled_state_shares": {"Si": 0.04, "O": 0.94, "Hf": 0.0, "Ca": 0.02, "Be": 0.0}, "lowest_empty_state_shares": {"Si": 0.0, "O": 0.41, "Hf": 0.59, "Ca": 0.0, "Be": 0.0}, "threshold_shift_V": 1.202, "largest_force_left_eV_per_angstrom": 0.12, "dopants": {"Be": {"effective_coordination_number": 3.35, "oxygen_bond_angstrom": 1.601, "share_of_its_oxygens_on_Si": 0.61, "share_of_its_oxygens_on_Hf": 0.44}, "Ca": {"effective_coordination_number": 4.65, "oxygen_bond_angstrom": 2.334, "share_of_its_oxygens_on_Si": 0.78, "share_of_its_oxygens_on_Hf": 0.22}}, "Si_O_Si_bridges": 38, "oxygens_on_one_Si": 20, "O_O_bonds": 0}, "structure_from_the_learned_potentials": {"cell_angstrom": [10.5, 10.5, 28.0], "elements": "Si O Si O O O O O O Si O O Si O O O Si O O O Si O O O Si O O O O O Si O Si Si Si Si Si Si O O O O O Si Si O O O Si O O Si O Si Si O O Si O Si O O O O Si O O O O O Si O O O O Hf O O O O Hf O O Hf O Hf Hf O O O O O Hf O Hf O Hf O Hf Hf Hf O Hf O Hf O Hf O Hf O O Hf O O Hf O Hf O O O O O O Hf Hf Hf Hf O O O O Hf O O O O O O O O O Hf O O O Ca Be Be Be O Be O Ca O O Be Be O O O", "tags": "1101011001111011100000001111101011110001110010010010100110011011100100011222211212221212111121121112121222112221121122111211122112222222111122121111111111111111", "positions_angstrom": [[0.564, 4.38, 10.944], [4.336, 7.04, 15.305], [9.562, 9.841, 6.607], [4.039, 0.344, 12.336], [8.583, 8.67, 5.999], [9.542, 3.988, 11.256], [5.008, 4.535, 12.1], [3.155, 3.699, 8.162], [9.185, 4.072, 5.902], [6.02, 3.924, 13.282], [2.481, 0.31, 10.137], [1.631, 1.338, 12.548], [7.704, 7.809, 9.832], [2.905, 9.26, 7.895], [3.766, 8.65, 10.645], [5.639, 3.382, 9.813], [2.672, 9.26, 9.592], [1.441, 1.63, 7.598], [7.373, 2.01, 6.082], [2.531, 6.176, 7.612], [7.741, 3.559, 6.533], [5.068, 5.57, 7.892], [2.299, 7.861, 5.672], [6.284, 1.317, 8.353], [2.803, 1.129, 11.515], [1.202, 3.297, 9.874], [9.319, 7.623, 9.809], [6.9, 6.612, 10.466], [6.163, 9.618, 16.973], [8.574, 0.166, 7.624], [2.928, 7.37, 14.628], [7.752, 3.458, 8.189], [6.958, 9.477, 12.21], [6.908, 2.556, 9.25], [7.621, 2.772, 17.82], [8.61, 2.75, 11.812], [7.122, 0.737, 7.097], [2.515, 6.272, 5.995], [0.587, 4.054, 7.618], [3.544, 2.546, 11.103], [7.437, 3.493, 12.689], [3.707, 5.196, 10.083], [2.121, 0.061, 5.694], [1.067, 1.28, 6.029], [9.768, 8.754, 13.39], [4.037, 5.784, 5.518], [10.129, 0.573, 5.695], [1.323, 8.384, 9.778], [3.575, 5.255, 8.446], [0.416, 9.106, 7.119], [9.919, 7.505, 14.424], [7.108, 8.424, 6.698], [0.05, 8.288, 12.046], [5.492, 5.781, 6.332], [1.964, 9.177, 6.569], [7.37, 9.196, 10.664], [0.925, 9.333, 18.723], [1.657, 3.068, 8.334], [7.347, 8.009, 8.258], [4.426, 3.826, 10.748], [0.669, 5.973, 10.595], [6.373, 9.893, 6.539], [9.475, 1.73, 12.651], [6.061, 5.037, 14.394], [0.208, 7.549, 10.584], [0.985, 2.749, 5.32], [1.237, 5.369, 5.446], [7.868, 2.147, 10.468], [6.233, 7.219, 6.066], [6.572, 4.59, 6.006], [0.334, 4.105, 6.017], [3.148, 8.521, 13.536], [0.284, 4.541, 15.571], [2.36, 8.136, 20.86], [0.597, 3.202, 22.675], [4.109, 7.022, 21.146], [5.854, 5.616, 20.661], [0.462, 1.488, 19.073], [4.171, 1.352, 18.871], [7.613, 0.395, 22.612], [6.072, 0.374, 18.483], [4.105, 3.206, 22.673], [0.603, 0.393, 22.617], [4.102, 1.771, 21.148], [0.113, 4.12, 18.276], [0.609, 7.019, 21.153], [9.303, 5.596, 18.619], [7.6, 3.205, 22.671], [4.038, 4.213, 18.825], [7.8, 9.574, 18.868], [6.171, 2.192, 17.337], [5.136, 4.724, 16.72], [9.351, 4.355, 22.248], [10.4, 10.085, 14.175], [5.643, 5.711, 18.391], [2.347, 0.359, 20.663], [9.73, 10.405, 18.529], [1.975, 6.083, 14.293], [0.291, 2.656, 16.644], [2.351, 4.354, 22.248], [2.258, 0.594, 18.395], [5.852, 2.887, 20.853], [0.434, 6.533, 15.724], [4.101, 5.646, 22.614], [0.599, 1.769, 21.146], [4.115, 8.454, 22.675], [7.68, 8.226, 17.333], [2.13, 5.909, 17.221], [5.854, 4.356, 22.242], [7.608, 8.455, 22.672], [5.859, 8.139, 20.851], [2.326, 7.847, 18.058], [2.206, 2.748, 17.611], [9.352, 5.615, 20.667], [2.064, 4.714, 18.751], [6.367, 6.797, 16.784], [9.362, 9.607, 22.244], [9.362, 8.137, 20.859], [4.167, 1.274, 15.843], [0.682, 6.628, 19.098], [9.213, 9.507, 16.695], [0.613, 8.452, 22.68], [3.325, 9.544, 17.697], [4.212, 2.987, 17.062], [1.669, 3.945, 14.134], [7.604, 1.771, 21.142], [5.862, 9.604, 22.243], [7.566, 6.841, 19.014], [5.225, 2.451, 13.573], [5.856, 0.362, 20.661], [7.6, 5.647, 22.62], [7.608, 7.022, 21.147], [4.105, 0.395, 22.616], [2.35, 2.883, 20.863], [9.357, 0.362, 20.656], [2.345, 5.611, 20.665], [3.352, 3.487, 15.091], [1.93, 8.029, 15.929], [4.041, 6.981, 18.948], [9.354, 6.797, 17.045], [0.603, 5.644, 22.625], [2.36, 9.604, 22.248], [7.749, 1.623, 19.017], [9.351, 2.889, 20.854], [5.579, 8.686, 12.634], [4.514, 9.563, 15.443], [4.078, 9.186, 12.266], [5.373, 1.128, 12.69], [5.476, 5.894, 15.582], [1.496, 4.207, 12.253], [10.3, 10.159, 15.731], [8.186, 8.958, 13.168], [5.044, 6.824, 11.39], [6.692, 0.522, 12.528], [7.579, 4.309, 18.331], [4.137, 2.224, 14.644], [0.264, 1.244, 13.346], [8.823, 2.409, 16.838], [0.61, 0.58, 16.796], [0.68, 2.26, 14.723]]}, "structure_after_r2SCAN": {"cell_angstrom": [10.5, 10.5, 28.0], "elements": "Si O Si O O O O O O Si O O Si O O O Si O O O Si O O O Si O O O O O Si O Si Si Si Si Si Si O O O O O Si Si O O O Si O O Si O Si Si O O Si O Si O O O O Si O O O O O Si O O O O Hf O O O O Hf O O Hf O Hf Hf O O O O O Hf O Hf O Hf O Hf Hf Hf O Hf O Hf O Hf O Hf O O Hf O O Hf O Hf O O O O O O Hf Hf Hf Hf O O O O Hf O O O O O O O O O Hf O O O Ca Be Be Be O Be O Ca O O Be Be O O O", "tags": "1101011001111011100000001111101011110001110010010010100110011011100100011222211212221212111121121112121222112221121122111211122112222222111122121111111111111111", "positions_angstrom": [[0.504, 4.312, 10.835], [4.469, 6.875, 15.101], [9.562, 9.841, 6.607], [4.152, 0.269, 12.243], [8.583, 8.67, 5.999], [9.484, 3.878, 11.084], [5.105, 4.441, 12.036], [3.155, 3.699, 8.162], [9.185, 4.072, 5.902], [6.128, 3.786, 13.184], [2.434, 0.213, 10.211], [1.824, 1.454, 12.634], [7.763, 7.793, 9.794], [2.905, 9.26, 7.895], [3.858, 8.598, 10.565], [5.658, 3.398, 9.74], [2.71, 9.2, 9.564], [1.441, 1.63, 7.598], [7.373, 2.01, 6.082], [2.531, 6.176, 7.612], [7.741, 3.559, 6.533], [5.068, 5.57, 7.892], [2.299, 7.861, 5.672], [6.284, 1.317, 8.353], [2.904, 1.096, 11.486], [1.212, 3.19, 9.871], [9.372, 7.658, 9.677], [7.016, 6.593, 10.491], [6.32, 9.277, 16.696], [8.574, 0.166, 7.624], [3.025, 7.173, 14.472], [7.752, 3.458, 8.189], [7.064, 9.328, 12.192], [6.911, 2.542, 9.215], [7.696, 2.374, 17.635], [8.665, 2.592, 11.683], [7.122, 0.737, 7.097], [2.515, 6.272, 5.995], [0.587, 4.054, 7.618], [3.584, 2.507, 11.02], [7.554, 3.301, 12.654], [3.721, 5.178, 10.088], [2.121, 0.061, 5.694], [1.067, 1.28, 6.029], [9.85, 8.471, 13.274], [4.037, 5.784, 5.518], [10.129, 0.573, 5.695], [1.417, 8.259, 9.712], [3.575, 5.255, 8.446], [0.416, 9.106, 7.119], [10.049, 7.236, 14.295], [7.108, 8.424, 6.698], [0.129, 8.076, 11.926], [5.492, 5.781, 6.332], [1.964, 9.177, 6.569], [7.426, 9.184, 10.628], [1.002, 8.982, 18.527], [1.657, 3.068, 8.334], [7.347, 8.009, 8.258], [4.461, 3.799, 10.691], [0.621, 5.852, 10.347], [6.373, 9.893, 6.539], [9.613, 1.529, 12.374], [6.229, 4.917, 14.261], [0.251, 7.434, 10.432], [0.985, 2.749, 5.32], [1.237, 5.369, 5.446], [7.81, 1.999, 10.42], [6.233, 7.219, 6.066], [6.572, 4.59, 6.006], [0.334, 4.105, 6.017], [3.228, 8.348, 13.378], [0.486, 4.14, 15.392], [2.447, 7.752, 20.647], [0.684, 2.818, 22.462], [4.196, 6.638, 20.933], [5.942, 5.232, 20.448], [0.544, 1.143, 18.861], [4.269, 1.022, 18.674], [7.7, 0.011, 22.398], [6.098, -0.024, 18.231], [4.192, 2.822, 22.46], [0.691, 0.009, 22.404], [4.19, 1.387, 20.935], [0.219, 3.77, 18.102], [0.696, 6.635, 20.94], [9.401, 5.244, 18.395], [7.688, 2.821, 22.458], [4.157, 3.849, 18.612], [7.883, 9.192, 18.652], [6.255, 1.827, 17.111], [5.176, 4.413, 16.482], [9.439, 3.971, 22.035], [10.48, 9.845, 13.984], [5.727, 5.339, 18.185], [2.435, -0.025, 20.45], [9.817, 10.058, 18.316], [2.147, 5.842, 14.133], [0.388, 2.31, 16.531], [2.438, 3.97, 22.035], [2.362, 0.223, 18.198], [5.94, 2.503, 20.64], [0.608, 6.138, 15.489], [4.189, 5.262, 22.401], [0.686, 1.385, 20.933], [4.203, 8.07, 22.462], [7.811, 7.866, 17.122], [2.237, 5.574, 17.018], [5.941, 3.972, 22.029], [7.696, 8.071, 22.46], [5.947, 7.755, 20.638], [2.421, 7.519, 17.871], [2.323, 2.398, 17.431], [9.439, 5.231, 20.454], [2.187, 4.367, 18.533], [6.435, 6.477, 16.628], [9.449, 9.223, 22.031], [9.45, 7.753, 20.646], [4.326, 0.924, 15.582], [0.773, 6.274, 18.893], [9.34, 9.18, 16.483], [0.701, 8.068, 22.467], [3.508, 9.178, 17.696], [4.306, 2.644, 16.824], [1.667, 3.375, 13.864], [7.692, 1.387, 20.929], [5.949, 9.22, 22.03], [7.678, 6.463, 18.811], [5.314, 2.329, 13.433], [5.944, -0.022, 20.448], [7.687, 5.263, 22.407], [7.696, 6.638, 20.934], [4.193, 0.011, 22.403], [2.437, 2.499, 20.65], [9.445, -0.022, 20.443], [2.433, 5.227, 20.452], [3.343, 3.101, 14.909], [2.014, 7.752, 15.793], [4.125, 6.588, 18.76], [9.475, 6.425, 16.825], [0.69, 5.26, 22.412], [2.448, 9.22, 22.035], [7.775, 1.231, 18.83], [9.438, 2.505, 20.641], [5.642, 8.589, 12.596], [4.987, 9.28, 14.874], [4.125, 9.079, 12.119], [5.523, 1.009, 12.608], [5.546, 5.678, 15.427], [1.356, 4.238, 12.189], [10.447, 9.846, 15.56], [8.254, 8.661, 13.092], [5.128, 6.718, 11.371], [6.823, 0.333, 12.691], [7.678, 3.925, 18.104], [4.202, 1.916, 14.434], [0.227, 0.965, 13.282], [8.939, 1.961, 16.723], [0.781, 0.225, 16.61], [0.514, 1.863, 14.599]]}, "run_times": ["melt and quench of 2 cells with the learned potential PET-MAD, 64 runs (160 atoms): 3,147 to 11,234 s each on 4 vCPUs (AMD EPYC, Intel Xeon).", "r²SCAN relaxation, 128 runs (160 atoms): 100 to 1,109 s each on 16 vCPUs (AMD EPYC, Intel Xeon).", "HSE06 single point, 4 runs (160 atoms): 388 to 697 s each on 16 vCPUs (AMD EPYC, Intel Xeon)."]}